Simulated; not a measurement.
{"formula": "Rb2NdPuTe4", "space_group": "P2/m", "property": "magnetic ground state among collinear orders", "method": {"name": "r²SCAN+rVV10", "program": "our DFT code", "known_error": "On compounds of Ce, Yb and the actinides in our tests, it told rightly whether a magnet has a net moment or is an antiferromagnet in 29 of 41, and gave moments to 30 of 43 that have no magnetic order."}, "notes": ["The moments are spins alone, and a site's is that within a sphere whose radius is about 0.4 of its atom's shortest bond.", "Nd is calculated as trivalent, with its 4f electrons held in the core, so their moment and levels are left out. Its PAW file is pslibrary's, regenerated with an added f projector that was set by agreement with VASP.", "A partly filled 5f shell has several states in r²SCAN, and a calculation can end in one that is up to 0.1 eV per atom above the lowest, with another gap and another ranking of the magnetic orders.", "The moments on plutonium are the spins alone, without the orbital moment, which opposes the spin and is usually as large or larger. The real moments on plutonium, and their order, may be quite different, or they may vanish. With five 5f electrons plutonium's real moment is about 1 μB at most, and with six it is zero, so a larger spin here doesn't mean a larger real moment.", "Spin–orbit coupling, which is left out, splits the 5f bands of plutonium, and may change the band gap markedly.", "With moments on an open 5f shell, the gap in r²SCAN+rVV10 was typically one to two thirds of HSE06's in our tests, both without spin–orbit coupling, which may narrow them."], "caution": "Some of these results are doubtful; see the notes after them.", "structure": {"cell": {"a": 8.008, "b": 4.601, "c": 8.821, "beta": 107.58}, "sites": [["Rb", "1a", 0, 0, 0], ["Rb", "1e", 0.5, 0.5, 0], ["Nd", "1f", 0, 0.5, 0.5], ["Pu", "1g", 0.5, 0, 0.5], ["Te", "2m", 0.237, 0, 0.7072], ["Te", "2n", 0.2664, 0.5, 0.2949]], "relaxed_in": "r²SCAN+rVV10", "starting_structure": "a calculated one from the Alexandria database"}, "values": {"magnetic_order_without_4f_moments": "antiferromagnetic", "kind_of_order_is_decided_in_this_method": false, "net_moment_without_4f_moments_μB_per_formula_unit": 0.0, "site_moments_without_4f_moments_μB": {"Pu": [4.97, -4.97]}, "list_of_orders": [{"order": "spins opposed in all of the Pu–Pu pairs at 4.63 Å, all at 7.95 Å and none at 8.82 Å", "energy_meV_per_magnetic_atom": -3.0}, {"order": "spins opposed in all of the Pu–Pu pairs at 4.63 Å, all at 7.95 Å and all at 8.82 Å", "energy_meV_per_magnetic_atom": -2.9}, {"order": "spins opposed in none of the Pu–Pu pairs at 4.63 Å, all at 7.95 Å and all at 8.82 Å", "energy_meV_per_magnetic_atom": -1.5}, {"order": "spins opposed in none of the Pu–Pu pairs at 4.63 Å, all at 7.95 Å and none at 8.82 Å", "energy_meV_per_magnetic_atom": -0.3}, {"order": "parallel spins", "energy_meV_per_magnetic_atom": 0}, {"order": "the ground state's order (spins opposed in all of the Pu–Pu pairs at 4.63 Å, none at 7.95 Å and none at 8.82 Å)", "energy_meV_per_magnetic_atom": 0.7}]}, "ground_state": {"method": "r²SCAN+rVV10", "program": "our DFT code", "energy_above_hull_meV_per_atom": 0}, "notes_on_the_results": {"notes": ["The lowest orders lie so close that the rougher and the final runs rank them differently, so the kind of order isn't decided.", "By their coarse meshes of k-points, the list's energies can be several meV off.", "Spins are opposed in all of the Pu–Pu pairs at 4.60 Å. The spins form alternating (010) layers, 4.6 Å apart.", "This is the lowest state found from eight collinear starts. The list's distances and energies, per Pu, are from rougher runs with fewer k-points, on the structure relaxed from parallel spins. With the two compared states relaxed and with the full k-points, this state lies 1.2 meV per Pu below parallel spins. The list leaves out further states, from −0.2 up.", "A further run with spin–orbit coupling gave no result, since in it the electrons did not reach self-consistency."]}}